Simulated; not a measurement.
{"formula": "HfWO4", "space_group": "Cmmm", "property": "effective masses", "method": {"name": "r²SCAN+U without spin–orbit coupling or phonons, as the bare bands' conductivity masses, averaged over each edge's carriers at 300 K", "program": "The DFT code and BoltzTraP2 26.3.1", "known_error": "We have no test on magnets, whose masses depend strongly on the functional and the U."}, "notes": ["A carrier's mass is the harmonic mean over directions.", "The distance to the next band is the least at one k-point, among the states within 0.1 eV of the edge.", "Spin–orbit coupling on its heavy atoms can change the masses markedly.", "The moments are held in their order, which a real crystal may have lost at 300 K. Another order, even of nearly the same energy, can halve or double a heavy mass.", "These masses can depend strongly on the U, and with the same U two codes differed by a quarter in one of our tests. Real carriers in such a crystal may hop as small polarons, which are left out.", "The remaining notes are on the crystal's structure and ground state.", "The gap in r²SCAN+U may be too narrow, but a U on Mo or W can also open a gap in a crystal that is really a metal.", "The magnetic orders were compared without spin–orbit coupling, which is strong on W, and can change which is lowest.", "r²SCAN+U can choose the wrong magnetic order, or give one to a crystal that really has none."], "caution": "The crystal's structure or ground state is in some doubt; see the notes after the results.", "values": {"electron_mass_mₑ": 1.1, "electron_masses_by_direction_mₑ": {"along a": 0.66, "along c": 1.1, "along b": 3.1}, "electron_density_of_states_mass_mₑ": 2.1, "effective_density_of_conduction_states_at_300_K_per_cm3": 7.5e+19, "distance_to_the_next_conduction_band_of_its_spin_eV": 1.38, "hole_mass_mₑ": 1.7, "hole_masses_by_direction_mₑ": {"along b": 1.4, "along a": 1.6, "along c": 2.5}, "hole_density_of_states_mass_mₑ": 2.5, "effective_density_of_valence_states_at_300_K_per_cm3": 1e+20, "distance_to_the_next_valence_band_of_its_spin_eV": 1.07}, "structure": {"cell": {"a": 6.707, "b": 6.792, "c": 3.211}, "sites": [["Hf", "2a", 0, 0, 0], ["W", "2c", 0.5, 0, 0.5], ["O", "4h", 0.1996, 0, 0.5], ["O", "4i", 0, 0.3049, 0]], "relaxed_in": "r²SCAN+U (U = 3 eV on W)", "starting_structure": "a calculated one from the Alexandria database"}, "ground_state": {"method": "r²SCAN+U", "program": "dft", "energy_above_hull_meV_per_atom": 67, "magnetic_order": "antiferromagnetic"}, "notes_on_the_results": {"notes": ["The magnetic cell is twice as large as the crystal's primitive cell. That folds the bands, so the next band can be the same one, brought from another wavevector.", "The remaining notes are on the crystal's structure and ground state.", "One compound that might be among its lowest competing phases, W₈O₂₁ (from the Materials Project, space group Pbam, with 116 atoms in its primitive cell), went uncalculated, so the energy above the hull may be too low.", "A U works against bonds between atoms of Mo or W, and favours moments in their place: in our tests with r²SCAN, it removed the pairs of MoO₂'s measured structure, and took the real La₂Mo₂O₇ from 9 to 67 meV per atom above the hull. Here such atoms have moments and lie near enough to bond, so those moments, the structure and any gap may be false, and the crystal may seem more stable than it is."]}, "run_times": {"this_property": ["r²SCAN+U single point with band energies, 6 runs (12 atoms, 672 k-points, spin-polarised): from 20 s (bands at 100 k-points) to 40 s (bands at 320 k-points) on 16 vCPUs (AMD EPYC), summing to 2.9 min.", "BoltzTraP2, band interpolation and Boltzmann transport (12 atoms, 6 bands, 616 irreducible k-points): 9 s on 4 vCPUs (AMD EPYC).", "Together these used 47 vCPU-minutes."]}}